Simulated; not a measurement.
{"formula": "La4PdAu3", "space_group": "Pmm2", "property": "surface energy and work function", "of": {"face": "(0 1 1)", "terminations": ["Au, with Au at 0.76 Å and La at 0.96 Å beneath it as cut", "La, with La at 0.98 Å and Pd at 1.19 Å beneath it as cut"]}, "method": {"name": "r²SCAN on a slab", "program": "dft", "known_error": "In our r²SCAN tests, work functions were 0.2 eV too low on average and up to 0.7 (37 faces of 16 crystals), and five elements' mean surface energies within 21% of measurement; compounds' are untested."}, "notes": ["The surface stress is rough: in our test on one face of a metal, it went from 0.8 to 1.9 N/m with the mesh and the thickness.", "The cut breaks 18.2 La–Au (3.15 to 3.30 Å), 8.1 La–La (3.85 to 4.03 Å), 4.0 La–Pd (3.15 Å), 2.0 Au–Au (3.12 Å) and 2.0 Pd–Au (3.10 Å) bonds per nm², for the two new faces together.", "The slab's two sides differ, so its energy and stress are their means, and any pair of numbers is in the order of the terminations.", "The slab is bare and stoichiometric. A learned potential (PET-OMat) chose its cut and starting positions, from which r²SCAN relaxed it, with its middle held. A reconstruction may have been missed, and no other thickness was tried.", "The values leave out spin–orbit coupling."], "values": {"mean_surface_energy_J_per_m2": 1.12, "work_function_eV": [3.72, 2.74], "mean_tensile_surface_stress_averaged_over_directions_N_per_m": 0.4, "outer_atoms_move_out_from_slab_middle_A": [{"Au": -0.16}, {"La": -0.18}]}, "structure": {"cell": {"a": 3.987, "b": 4.766, "c": 11.456}, "sites": [["La", "1a", 0, 0, 0], ["La", "1b", 0, 0.5, 0.277], ["La", "1c", 0.5, 0, 0.5118], ["La", "1d", 0.5, 0.5, 0.7757], ["Pd", "1a", 0, 0, 0.7287], ["Au", "1b", 0, 0.5, 0.5563], ["Au", "1c", 0.5, 0, 0.2291], ["Au", "1d", 0.5, 0.5, 0.0528]], "relaxed_in": "r²SCAN", "starting_structure": "a calculated one from the Alexandria database", "slab": {"atoms": 24, "thickness_A": 13.2, "surface_cell": {"a": 3.99, "b": 12.41, "gamma": 90.0}}}, "ground_state": {"method": "r²SCAN", "program": "dft", "energy_above_hull_meV_per_atom": 4, "magnetic_order": "none"}, "notes_on_the_results": {"notes": ["Another cut of this face gives 1.12 J/m², as the mean of its two sides."]}, "run_times": {"this_property": ["The learned potential PET-OMat, first guess at the structure, which DFT may not use (8 atoms): 10 s on 4 vCPUs (AMD EPYC).", "The learned potential PET-OMat, screening and relaxations of candidate slabs, 3 runs (at most 112 atoms): from 22 s (1 face) to 2.5 min (13 faces) on 16 vCPUs, summing to 3.5 min.", "r²SCAN relaxation in a fixed cell, 5 runs (cell with vacuum): from 16 s (8 atoms, 80 k-points, 4 steps) to 4.0 min (48 atoms, 20 k-points, 5 steps) on 16 vCPUs, summing to 7.0 min.", "r²SCAN single point, 2 runs (8 atoms, 168 k-points, cell with vacuum): 48 to 49 s each on 4 vCPUs (AMD EPYC).", "r²SCAN single point, 7 runs: from 24 s (8 atoms, 980 k-points) to 3.5 min (48 atoms, 42 k-points, cell with vacuum) on 16 vCPUs (AMD EPYC), summing to 8.8 min.", "Together these used 5.2 vCPU-hours.", "These runs were for 5 cuts of its faces together."]}}